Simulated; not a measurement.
{"what": "The passage of one Ar atom from the gas through monolayer 1H-MoS₂ with O in place of one S of the upper face.", "series": ["Gases through monolayer 1H-MoS₂ with O in place of one S of the upper face (the gas changes)", "Ar through openings in monolayer 1H-MoS₂ (the opening changes)", "Ar through sheets with O in place of one chalcogen of the upper face (the sheet changes)"], "method": "Plane-wave PAW DFT in VASP 6.6.1, with Gaussian smearing of 0.01 eV, and a correction of the energy for the cell's dipole. Structures, and every value that names no other method, are from r²SCAN+rVV10 on Γ alone, at its own lattice constant. Structures, paths and vibrations are on quicker settings (450 eV, coarser grids and softer datasets), and the values under energies are single points at 500 eV. At each minimum and top the next lower total moment was tried too. So was the next higher, if the free guest and the empty sheet have that much, if moments were opposed, or if the gap for turning a spin was under 1.2 eV. Where a low-lying state had two or more unpaired electrons on separate atoms, one start with those opposed was tried as well. The values of HSE06+D3(BJ), rev-vdW-DF2, RPBE+D3(0) are single points at those structures, from r²SCAN+rVV10's lowest spin state and any of another total within 0.4 eV, and not their own minima or saddles. D3 is added by the library dftd3, with no three-body term. Each value under energies includes the change that r²SCAN+rVV10 gave on a shifted 2×2 k-mesh. The periodic cell is neutral, with one guest, and the sheet free-standing, with no substrate or field. Spin is collinear, with no spin–orbit coupling. Energies are static, with no zero-point or thermal terms, except where they say so.", "search": "The learned potential PET-MAD-S 1.6 proposed the structures. It relaxed the gas from 36 random places and turns within the sheet, each at a fixed height and within 2.0 Å of the defect's middle, and from ten above it. From 3 of the lowest of those in which the gas and the sheet stayed whole, it pulled the gas out to both sides, which gave no whole way through. For its well, r²SCAN+rVV10 also relaxed the gas from just over that middle. Minima were relaxed in r²SCAN+rVV10 with every atom free and the cell fixed. No way was tried on which the gas comes out in pieces or changes atoms with the sheet, and reactions weren't searched for, so a lower route or minimum may exist.", "lab_check": "This kind missed four of its five marks against measurements, in r²SCAN+rVV10, one of them only for want of two rates. The barriers out of bilayer silica's cage for Ar, Kr and Xe are 1% under, 11% over and 22% over those that we infer from release temperatures on Ru (Zhong et al., Adv. Funct. Mater. 29, 1806583), so their rise from Ar to Xe is 57% too steep. Ten wells on graphene are 19% deeper in all than values scaled from graphite's, and neon's twice as deep. Three wells' heights are within 4%. Of twelve measured limits on rates through perfect sheets, ten are met, and for two we have no rate. We found no measured barrier for a known vacancy, boundary or hole, so those are unchecked.", "known_errors": "The search can miss a lower path or minimum. Eight random cases were searched again, harder and from another seed: seven gave the same within 2 meV, and one a top 16% higher. In cells 1.8 times as large, three cases on graphene and h-BN had tops and wells within 7%. The other functionals are at the main one's lattice constant, so part of their spread is strain. In graphene and h-BN, RPBE gains about 0.8 eV for each Å by which the sheet's bonds lengthen in all, which can be most of a low barrier, and rev-vdW-DF2 a third of that. On the chalcogenides that turns the relaxations' noise into up to 0.01 eV, or all of helium's well. ", "definitions": "Energies count from the free, relaxed gas and the empty sheet, unless they say otherwise. The path runs from above the sheet to below it. A height is that of the gas's centre of mass over the sheet's middle plane, as that lies about the opening. A well is a minimum in which the gas is whole, and none of its atoms lies within 1.2 times their covalent radii's sum of one of the sheet's. A minimum that fails that test counts as bonded, but for a noble gas's. The energy that is simply called the well's is that of the lowest before the path's first hump, or where the faces are alike, of any deeper one after its last, whose mirror image would come first. One within the opening is any between the first and last humps, and can lie outside the sheet. The contacts are the shortest, and the tightest for the atoms' covalent radii, and needn't be whole shells. An element's widening is the mean move, away from the gas and within the sheet's plane, of its atom that is nearest to the gas and any up to 0.3 Å further.", "empty_sheet": {"cell": "Mo27S53O1", "lattice_constant_A": 3.176, "faces_are_alike": false, "widest_straight_channel_radius_to_the_nuclei_A": 1.78, "cell_moment_muB": 0, "gap_between_the_cells_levels_at_Γ_eV": {"r²SCAN+rVV10": 1.69, "HSE06+D3(BJ)": 2.12}, "about": "It was relaxed from the lowest form that an earlier search, in our DFT code, had found from starts near the plain cut. One whose atoms have hopped to other sites could be lower.", "largest_move_as_the_opening_relaxed_A": 0.17}, "free_gas": {"moment_muB": 0}, "outcome": "There is no barrier to give, as the learned potential found no way on which the gas came through whole and left the sheet's atoms in their places. DFT didn't test that.", "energies": {"well_over_the_free_gas_eV": {"r²SCAN+rVV10": -0.144, "HSE06+D3(BJ)": -0.176, "rev-vdW-DF2": -0.141, "RPBE+D3(0)": -0.133}}, "agreement": {"well_over_the_free_gas": "The 4 functionals span 0.043 eV (30% of r²SCAN+rVV10's value), and agree on the sign."}, "well": {"height_A": 4.23, "from_the_axis_A": 0.04, "closest_contacts_A": ["Ar to O 3.15"], "bader_charge_e": 0.0, "largest_move_of_a_sheet_atom_A": 0.01, "cell_moment_muB": 0, "gap_between_the_cells_levels_at_Γ_eV": {"r²SCAN+rVV10": 1.68, "HSE06+D3(BJ)": 2.12}}, "structures": {"about": "Cartesian positions in Å, from r²SCAN+rVV10, of the guest and then of 24 of the sheet's atoms about its way.", "cell": [[14.29, 8.25, 0.0], [-14.29, 8.25, 0.0], [0.0, 0.0, 17.0]], "empty": ["Mo 3.16 -1.82 -0.02", "Mo 1.52 0.88 -0.07", "S 3.10 0.01 1.53", "S 3.17 0.01 -1.58", "Mo 4.74 0.92 0.00", "Mo -1.52 0.88 -0.07", "O 0.00 0.00 1.02", "S 0.00 0.00 -1.73", "Mo -3.17 3.65 0.00", "S -1.56 2.68 1.53", "S -1.60 2.74 -1.58", "Mo 0.00 3.65 -0.02", "S 1.56 2.68 1.53", "S 1.60 2.74 -1.58", "Mo 3.17 3.65 0.00", "Mo -3.16 -1.82 -0.02", "S -1.55 -2.69 1.53", "S -1.58 -2.75 -1.58", "Mo 0.00 -1.76 -0.07", "S 1.55 -2.69 1.53", "S 1.58 -2.75 -1.58", "Mo -4.74 0.92 0.00", "S -3.10 0.01 1.53", "S -3.17 0.01 -1.58"], "well": ["Ar -0.02 0.03 4.15", "Mo 3.16 -1.82 -0.02", "Mo 1.52 0.88 -0.08", "S 3.10 0.01 1.53", "S 3.17 0.01 -1.59", "Mo 4.74 0.92 0.00", "Mo -1.52 0.88 -0.08", "O 0.00 0.00 1.01", "S 0.00 0.00 -1.73", "Mo -3.17 3.65 0.00", "S -1.56 2.68 1.53", "S -1.60 2.74 -1.59", "Mo 0.00 3.65 -0.02", "S 1.56 2.68 1.53", "S 1.60 2.74 -1.59", "Mo 3.17 3.65 0.00", "Mo -3.16 -1.82 -0.02", "S -1.54 -2.69 1.53", "S -1.58 -2.75 -1.59", "Mo 0.00 -1.76 -0.08", "S 1.54 -2.69 1.53", "S 1.58 -2.76 -1.59", "Mo -4.74 0.92 0.00", "S -3.10 0.01 1.53", "S -3.17 0.01 -1.59"]}, "run_times": ["r²SCAN+rVV10 relaxations of the perfect sheet's unit in VASP, at eight lattice constants (3 atoms): 1,317 s on 8 vCPUs (AMD EPYC).", "r²SCAN+rVV10 relaxation in VASP, with any trials of other spin states, 4 runs (81 to 82 atoms): 361 to 764 s each on 32 vCPUs (AMD EPYC, Intel Xeon).", "a search for resting places and paths, by the learned potential PET-MAD-S 1.6 (82 atoms): 262 s on 8 vCPUs (Intel Xeon).", "single points in VASP, with any trials of other spin states, by r²SCAN+rVV10, rev-vdW-DF2, RPBE+D3(0), 2 runs (81 to 82 atoms): 2,728 to 2,885 s each on 16 vCPUs (AMD EPYC).", "single points in VASP, with any trials of other spin states, by r²SCAN+rVV10, HSE06+D3(BJ), 2 runs (81 to 82 atoms): 2,433 to 3,277 s each on 32 vCPUs (AMD EPYC).", "single points in VASP, with any trials of other spin states, by r²SCAN+rVV10, rev-vdW-DF2, RPBE+D3(0) (1 atoms): 309 s on 8 vCPUs (AMD EPYC).", "single points in VASP, with any trials of other spin states, by r²SCAN+rVV10, HSE06+D3(BJ) (1 atoms): 159 s on 8 vCPUs (AMD EPYC).", "single points in VASP, with any trials of other spin states, by r²SCAN+rVV10 (1 atoms): 88 s on 8 vCPUs (AMD EPYC)."]}